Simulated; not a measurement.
{"formula": "La3Ag4Ga2", "space_group": "C2/m", "property": "orbital make-up of the electronic states", "method": {"name": "r²SCAN, with Löwdin's projections of the states", "program": "our DFT code", "known_error": "In our tests on 61 crystals, our DFT code and VASP agreed within 0.05 eV on a centre and 1 point on a share nine times in ten, but another choice of orbitals often changes a share by 10 to 60% of itself, and typically moves a centre by 0.1 eV, or by 0.3 for an early metal's d and 0.7 for a metal's p."}, "notes": ["Our DFT code projects the states on free atoms' orbitals, made orthogonal by Löwdin's method, and our own script averages over energy, so counts and shares are approximate.", "A shell's centre is the mean energy of the middle 80% of its filled states, over all its element's atoms, and its marks are the means around their 10% and 90% points. Its count includes its share of the bonds, so a formally empty shell has one too.", "Energies are from the Fermi level, and states are counted down to −12 eV, or −17 for La 5d, Ga 4s and Ga 4p. A shell may have gaps between its marks, so its centre is a mean and needn't be a level. Weight in a distant band can pull a mark far out, and the centre too.", "Densities of states are of both spins, and are converged to about 5%, except beside narrow peaks and in dips. Those at the Fermi level are averaged over about 0.1 eV, so beside a steep edge they take in its tail.", "The rest of the states lies in shells that aren't named, such as most elements' outer s, or in no orbital, as between the atoms. Most metals' empty p shells aren't projected on, so their neighbours' counts and shares take in part of that weight.", "The d shell of La is wide enough to take in part of the neighbours' states, so its weight in the filled states and at the Fermi level can be too high.", "The f shell of La is empty in the free atom, so its count is mixed in from other states, and its weight in the filled states and at the Fermi level depends much on the projection."], "values": {"filled_shells": {"La 5d": {"electrons_per_atom": 2.2, "centre_eV": -2.09, "lower_mark_eV": -5.9, "upper_mark_eV": -0.2}, "La 4f": {"electrons_per_atom": 0.2, "centre_eV": -1.5, "lower_mark_eV": -5.2, "upper_mark_eV": -0.1}, "Ag 4d": {"electrons_per_atom": 9.7, "centre_eV": -5.1, "lower_mark_eV": -5.7, "upper_mark_eV": -4.4}, "Ga 4s": {"electrons_per_atom": 1.3, "centre_eV": -6.21, "lower_mark_eV": -7.3, "upper_mark_eV": -2.6}, "Ga 4p": {"electrons_per_atom": 2.4, "centre_eV": -1.69, "lower_mark_eV": -4.7, "upper_mark_eV": -0.2}}, "states_at_the_fermi_level_per_eV_per_atom": 0.83, "mean_states_per_eV_per_atom_in_ranges_from_the_fermi_level": {"−1.5 to 0 eV": 0.58, "−0.3 to 0 eV": 0.71, "0 to 0.3 eV": 0.76, "0 to 1.5 eV": 0.7}, "shares_at_the_fermi_level_percent": {"La 5d": 41, "Ga 4p": 35, "La 4f": 6, "Ag 4d": 4, "Ga 4s": 1, "the rest": 14}, "states_at_the_fermi_level_per_eV_per_atom_of_its_element": {"La 5d": 1.01, "La 4f": 0.15, "Ag 4d": 0.075, "Ga 4s": 0.032, "Ga 4p": 1.3}}, "structure": {"cell": {"a": 11.209, "b": 4.69, "c": 8.997, "beta": 112.17}, "sites": [["La", "2a", 0, 0, 0], ["La", "4i", 0.339, 0, 0.3304], ["Ag", "4i", 0.0715, 0, 0.3972], ["Ag", "4i", 0.2864, 0, 0.9425], ["Ga", "4i", 0.3814, 0, 0.7119]], "relaxed_in": "r²SCAN", "starting_structure": "a calculated one from the Alexandria database"}, "ground_state": {"method": "r²SCAN", "program": "our DFT code", "energy_above_hull_meV_per_atom": 42, "magnetic_order": "none"}, "notes_on_the_results": {"notes": ["Within 1.5 eV of the Fermi level the density of states, per eV and atom and averaged over about 0.1 eV, is highest (0.97) at +0.70 eV. Within 1.5 eV of the Fermi level it is lowest (0.24) at the lower end of that range."]}, "run_times": {"this_property": ["Our DFT code, r²SCAN single point with density of states (9 atoms, 9×9×9 k-mesh, 16×16×16 k-mesh for the density of states): 1.7 min on 16 vCPUs (AMD EPYC)."]}}